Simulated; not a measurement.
{"material": "an amorphous solid of 64.0% SiO₂, 36.0% Li₂O by moles", "nominal_atomic_percent": {"Li": 24.0, "O": 54.67, "Si": 21.33}, "how_its_cells_were_made": "The learned potential PET-MAD-S 1.6 cooled 6 melts of about 100 atoms (starting temperature 3400 to 4400 K) at 93 to 120 K/ps, with its pressure corrected to DFT's, to 45% of their starting temperature, and then to 300 K in a few ps. VASP, in r²SCAN+rVV10 without spin, then relaxed each glass's atoms and volume at 0 K. Springs kept the hot anions from pairing. So fast a quench leaves more disorder than a real glass has, and the composition may really crystallise or unmix.", "cell": "Number 3 of 6. One cell's values scatter about the glass's.", "atoms_in_the_cell": {"Li": 24, "O": 54, "Si": 21}, "structure": {"method": "A learned potential's quench, last relaxed in r²SCAN+rVV10 by our DFT code.", "cubic_cell_side_angstrom": 10.64, "positions_angstrom": {"Li": [[7.25, 5.26, 5.28], [9.8, 9.46, 8.77], [3.15, 1.89, 3.26], [4.19, 0.6, 7.19], [2.64, 7.29, 2.85], [6.81, 7.59, 4.3], [5.83, 9.42, 6.79], [10.64, 9.66, 2.86], [5.18, 9.34, 4.37], [9.18, 5.76, 6.68], [10.39, 6.81, 8.51], [8.61, 3.07, 6.85], [8.2, 5.48, 9.83], [1.91, 4.22, 4.54], [2.97, 4.8, 2.25], [4.29, 2.94, 1.27], [7.4, 10.58, 3.85], [7.64, 9.24, 1.87], [4.18, 8.78, 9.1], [0.52, 4.79, 6.8], [3.38, 6.46, 0.49], [0.53, 7.59, 0.6], [2.95, 5.77, 7.63], [5.39, 7.94, 2.3]], "O": [[5.96, 9.91, 2.69], [2.75, 9.57, 10.2], [2.43, 3.04, 1.76], [8.97, 10.61, 2.68], [5.02, 1.83, 2.57], [7.17, 9.26, 9.96], [5.45, 0.34, 0.36], [0.31, 7.12, 3.81], [2.42, 1.64, 7.52], [0.53, 8.18, 9.44], [10.2, 4.98, 8.45], [1.26, 9.01, 1.7], [3.59, 7.03, 6.23], [2.26, 4.25, 6.78], [2.47, 2.43, 4.9], [7.11, 9.36, 5.25], [10.61, 2.38, 8.45], [0.78, 10.56, 8.63], [5.22, 5.09, 5.29], [0.19, 1.56, 1.61], [7.41, 7.4, 2.53], [8.61, 7.12, 9.27], [0.32, 3.7, 0.11], [8.23, 9.03, 7.58], [4.16, 9.69, 5.91], [4.51, 2.77, 6.61], [0.25, 6.72, 6.53], [6.1, 7.56, 8.17], [9.69, 4.05, 5.68], [6.23, 5.73, 9.92], [4.98, 7.44, 4.08], [2.61, 8.85, 7.8], [1.88, 1.76, 10.16], [0.27, 4.53, 3.36], [1.63, 6.15, 1.64], [9.19, 2.51, 3.5], [3.82, 6.83, 9.3], [1.74, 8.65, 5.29], [8.24, 1.95, 1.12], [7.31, 1.21, 9.39], [7.41, 5.03, 1.3], [7.95, 6.96, 5.83], [8.54, 3.49, 9.65], [6.14, 3.21, 0.04], [5.31, 10.31, 8.41], [4.58, 4.96, 1.24], [9.68, 6.26, 1.72], [9.78, 8.86, 5.4], [2.97, 5.69, 3.98], [7.02, 3.86, 6.64], [4.9, 5.05, 7.82], [8.36, 5.08, 3.67], [3.42, 10.59, 1.97], [3.73, 8.04, 1.45]], "Si": [[3.05, 8.6, 6.25], [1.25, 2.54, 0.84], [5.98, 4.76, 0.57], [0.36, 7.75, 5.32], [6.24, 10.62, 9.66], [2.75, 9.29, 1.22], [5.21, 6.3, 8.79], [9.32, 1.47, 2.24], [0.4, 5.99, 2.62], [4.18, 6.29, 4.83], [8.28, 8.52, 5.97], [7.53, 8.14, 8.79], [8.17, 6.03, 2.32], [2.84, 2.82, 6.38], [5.03, 0.38, 1.96], [1.3, 1.46, 8.68], [1.66, 9.21, 9.06], [9.54, 3.98, 4.11], [10.15, 3.69, 9.34], [7.55, 2.44, 10.41], [5.46, 4.1, 6.6]]}}, "density": {"method": "The volume that VASP's r²SCAN+rVV10 gave after the learned potential's quench.", "known_error": "It was 4% from the measured density (root mean square) in 45 oxide glasses and dense films.", "g_per_cm3": 2.23}, "thermal_conductivity": {"method": "Calculated by the harmonic theory of Allen and Feldman, in r²SCAN+rVV10 without spin, by our plane-wave PAW DFT code. That relaxed the cell's atoms again at its volume, to 0.003 eV/Å, and found its force constants by perturbation theory, at 500 eV and Γ. They were interpolated to 4×4×4 wavevectors, with the long-ranged forces of the Born charges. A mode's diffusivity sums its couplings to the others by the heat flux, and we gave that sum's delta function a Gaussian's standard deviation of 1.4 meV, which is four spacings of the lower half of the modes. The modes have Bose–Einstein statistics, and the structure is frozen at every temperature. Anharmonicity, the long free paths of sound waves, any electrons' heat and a film's interfaces are left out.", "known_error": "It usually reads low, and it failed its check on films. For about 55 bulk oxide glasses at room temperature, it gave a median 0.8 of the measured value, and 0.65 to 1.1 for eight in ten. About a quarter of those were measured as diffusivities, which we multiplied by our own heat capacities. For 19 oxide and nitride films the median was 0.8 too, but that range was 0.5 to 1.6, and it predicted the changes between one laboratory's films no better than assuming none. In–Zn and In–Ga–Zn oxides read 0.45 to 0.75, and no oxide of Hf or Zr could be checked. Other temperatures are nearly unchecked, and the cold values can be much lower still, as Si₃N₄'s was at 100 K.", "at_300_k_w_per_m_k": 0.984, "along_x_y_and_z_at_300_k_w_per_m_k": [1.1, 0.904, 0.953], "by_temperature_w_per_m_k": {"100 K": 0.446, "150 K": 0.651, "200 K": 0.8, "250 K": 0.906, "300 K": 0.984, "400 K": 1.09, "500 K": 1.15, "600 K": 1.19}}, "dielectric_response": {"method": "Perturbation theory in r²SCAN+rVV10 by our DFT code, on a shifted 2×2×2 mesh, with the ions' part from the harmonic modes at Γ. One soft mode can dominate that part in a cell.", "known_error": "These weren't themselves checked against measurements. In 356 oxide cells both constants were a median 2% above those of a method in VASP, whose static constant erred by about 25% against measured oxides. That one was 1.6 to 1.8 times too high for five of nine films with much La or Zr, and only 0.4 to 0.6 of the four highest measured constants, those of Nb₂O₅, SrTa₂O₆, LaLuO₃ and a bismuth borate.", "electronic_dielectric_constant": 2.31, "static_dielectric_constant": 6.31, "mean_born_charges_e": {"Li": 1.03, "O": -1.63, "Si": 3.0}}, "run_times": ["r²SCAN+rVV10 relaxation, perturbation theory with a field and Allen–Feldman sums in our DFT code (99 atoms): 502 s on 16 vCPUs (AMD EPYC)."]}